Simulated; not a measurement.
{"formula": "BN", "space_group": "P6_3/mmc", "property": "a calculation that gave no result", "of": {"calculation": "a random alloy's supercell", "settings": {"element": "N", "by": "Sb", "share": 0.07}}, "method": {"name": "a random alloy's supercell, for the crystal as relaxed in r²SCAN+rVV10", "program": "dft"}, "notes": ["The remaining notes are on the crystal's structure and ground state.", "The gap in r²SCAN+rVV10 is typically 20 to 30% too narrow, by our tests."], "structure": {"cell": {"a": 2.501, "c": 6.526}, "sites": [["B", "2c", "1/3", "2/3", 0.25], ["N", "2d", "1/3", "2/3", 0.75]], "relaxed_in": "r²SCAN+rVV10", "starting_structure": "a measured one from the Crystallography Open Database"}, "ground_state": {"method": "r²SCAN+rVV10", "program": "dft", "energy_above_hull_meV_per_atom": 0, "magnetic_order": "none"}, "notes_on_the_results": {"notes": ["The alloy's cell did not settle into a minimum."]}, "run_times": {"this_calculation": ["The learned potential PET-MAD, first guess at the structure, which DFT may not use (4 atoms): 17 s on 4 vCPUs (AMD EPYC).", "r²SCAN+rVV10 single point, 4 runs (4 atoms): from 4 s (147 k-points, spin-polarised, light settings) to 8 s (147 k-points, spin-polarised) on 4 vCPUs (Intel Xeon), summing to 24 s.", "r²SCAN+rVV10 relaxation, 5 runs (4 atoms): from 8 s (108 k-points, 5 steps) to 30 s (256 k-points, spin-polarised, 9 steps) on 4 vCPUs (Intel Xeon), summing to 87 s.", "r²SCAN+rVV10 single point with band energies, 6 runs (4 atoms, 324 k-points): from 4 s (bands at 39 k-points) to 9 s (bands at 62 k-points) on 4 vCPUs (Intel Xeon), summing to 35 s.", "The learned potential PET-MAD, relaxations of the shaken end members, with the choice of their supercell (112 atoms): 4.9 min on 4 vCPUs (AMD EPYC).", "HSE06 single point with band energies, 2 runs (4 atoms, bands at 6 k-points): 6 s (192 k-points) and 17 s (256 k-points) on 16 vCPUs (Intel Xeon).", "icet and the learned potential PET-MAD, search for a special quasirandom structure, and its relaxation to start DFT from (112 atoms): 2.7 min on 4 vCPUs (Intel Xeon).", "r²SCAN+rVV10 relaxation, unconverged, 4 runs (112 atoms, 2×2×2 k-mesh, 15 steps): 67 s to 3.3 min each on 16 vCPUs, summing to 9.8 min.", "Together these used 3.4 vCPU-hours."]}}